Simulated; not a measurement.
{"formula": "CaSc4Au5", "space_group": "P4/mmm", "property": "Mössbauer parameters", "of": {"nucleus": "197Au"}, "method": {"name": "r²SCAN", "program": "dft", "known_error": "Those of linear gold(I) were 11 to 38% too small, and those of square-planar gold(III) up to 1.9 mm/s off, most of all where the measured one is near zero."}, "notes": ["Spin–orbit coupling is left out, which can move the gradients at and beside Au. In our tests it moved some heavy elements' by next to nothing, and Bi's in Bi₂Se₃ by over half.", "The line was fitted to shifts from −1.47 to +2.45 mm/s, so one outside that range may be further off."], "caution": "Some of these results are doubtful; see the notes after them.", "values": {"sites": {"Au1": {"isomer_shift_mm_per_s": null, "quadrupole_splitting_mm_per_s": -0.1, "Vzz_1e21_V_per_m2": -0.92, "asymmetry": 0, "Vzz_axis": "along c"}, "Au2": {"isomer_shift_mm_per_s": null, "quadrupole_splitting_mm_per_s": -0.04, "Vzz_1e21_V_per_m2": -0.41, "asymmetry": 0, "Vzz_axis": "along c"}, "Au3": {"isomer_shift_mm_per_s": null, "quadrupole_splitting_mm_per_s": -0.47, "Vzz_1e21_V_per_m2": -4.46, "asymmetry": 0, "Vzz_axis": "along c (towards a neighbouring Au)"}}}, "structure": {"cell": {"a": 3.42, "c": 17.208}, "sites": [["Ca", "1a", 0, 0, 0], ["Sc", "2g", 0, 0, 0.2078], ["Sc", "2g", 0, 0, 0.4028], ["Au", "1d", 0.5, 0.5, 0.5], ["Au", "2h", 0.5, 0.5, 0.1204], ["Au", "2h", 0.5, 0.5, 0.3064]], "relaxed_in": "r²SCAN", "starting_structure": "a calculated one from the Alexandria database"}, "ground_state": {"method": "r²SCAN", "program": "dft", "energy_above_hull_meV_per_atom": 8, "magnetic_order": "none"}, "notes_on_the_results": {"notes": ["The parameters are for atoms at rest. Velocities are for the γ ray of 77.3 keV. The splitting has the sign of eQVzz, for the ground level's tabulated quadrupole moment Q of +547 mb (Stone, IAEA, INDC(NDS)-0833, 2021). A site's number counts its element's sites in the structure's order.", "At Au1 the isomer shift comes out as +5.61 mm/s.", "At Au1, a coarser mesh of k-points changes the quadrupole splitting by 0.01 mm/s.", "At Au2 the isomer shift comes out as +6.24 mm/s.", "At Au2, a coarser mesh of k-points changes the quadrupole splitting by 0.01 mm/s.", "At Au3 the isomer shift comes out as +5.46 mm/s.", "By Löwdin's projections in the DFT code, Au1's d orbitals hold 9.61 electrons, and dxy + dx²−y² − (dxz + dyz)/2 − dz² is 0.00, with z along the axis of Vzz; Au2's d orbitals hold 9.62 electrons, and dxy + dx²−y² − (dxz + dyz)/2 − dz² is 0.00, with z along the axis of Vzz; Au3's d orbitals hold 9.60 electrons, and dxy + dx²−y² − (dxz + dyz)/2 − dz² is 0.00, with z along the axis of Vzz. These counts move charge from anions to cations, so they compare only between sites with like neighbours, and to about 0.03 electron. A positive imbalance makes Vzz more positive, but uneven p orbitals, which aren't counted, often outweigh it.", "The isomer shift is against a source in Pt, from the density at the nucleus by a straight line that is fitted to the measured shifts of 12 sites. It misses those by nearly a fifth of their range, so the shift isn't given as a value."]}, "run_times": {"this_property": ["r²SCAN single point with electric field gradients (10 atoms, 1,944 k-points): 2.1 min on 4 vCPUs (Intel Xeon).", "r²SCAN single point with electric field gradients on a coarser k-mesh as a check (10 atoms, 1,014 k-points): 39 s on 4 vCPUs (Intel Xeon).", "r²SCAN single point (10 atoms, 400 k-points): 38 s on 4 vCPUs (AMD EPYC).", "Together these used 14 vCPU-minutes."]}}